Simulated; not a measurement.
{"formula": "Ba4YFe3O12", "space_group": "P-1", "property": "refractive index and optical absorption", "method": {"name": "r²SCAN+U by independent particles, moved to HSE06's gap, without excitons, local fields, phonons or spin–orbit coupling", "program": "dft", "known_error": "We have no test on magnets, and in our tests on 54 other crystals with direct gaps over 1.2 eV, it missed the refractive index measured below the gap by 3% on average."}, "notes": ["HSE06 can hold up moments and open a false gap in a compound that is really a metal, as many with one d electron or a mixed valence are.", "The onsets share the error of HSE06's gap. In our tests on 44 magnetic insulators of 3d metals, HSE06 missed the measured gap, mostly an edge of absorption, by 0.7 eV on average, and was usually too wide.", "The remaining notes are on the crystal's structure and ground state.", "In our tests on oxides, the gap in r²SCAN with a U missed measured ones by 0.5 eV on average, and was about as often too wide as too narrow.", "r²SCAN+U can choose the wrong magnetic order, or give one to a crystal that really has none."], "caution": "Some of these results are doubtful; see the notes after them.", "values": {"refractive_index_at_long_wavelengths": 2.33, "electronic_permittivity": 5.43, "refractive_index_at_589_nm": 2.61, "refractive_index_at_589_nm_by_polarisation": {"at 45° from b": 2.44, "at 12° from a": 2.46, "at 3° from c": 2.91}, "birefringence_at_long_wavelengths": 0.26, "birefringence_at_589_nm": 0.469, "abbe_number": null, "onset_of_direct_absorption_at_1_per_μm_eV": 1.8, "onset_above_band_gap_eV": 0.02, "onset_of_direct_absorption_at_10_per_μm_eV": 2.54, "direct_absorption_at_589_nm_per_μm": 2.5, "efficiency_of_an_ideal_solar_cell_0.5_μm_thick_by_direct_absorption_percent": 26.0}, "structure": {"cell": {"a": 5.772, "b": 5.874, "c": 10.045, "alpha": 74.78, "beta": 89.45, "gamma": 60.61}, "sites": [["Ba", "2i", 0.1331, 0.7341, 0.3931], ["Ba", "2i", 0.2936, 0.4172, 0.8506], ["Y", "1a", 0, 0, 0], ["Fe", "1f", 0.5, 0, 0.5], ["Fe", "2i", 0.3938, 0.2045, 0.228], ["O", "2i", 0.177, 0.2074, 0.3784], ["O", "2i", 0.1942, 0.5941, 0.1536], ["O", "2i", 0.2052, 0.1207, 0.128], ["O", "2i", 0.3434, 0.8691, 0.8802], ["O", "2i", 0.3816, 0.2383, 0.6077], ["O", "2i", 0.3898, 0.7885, 0.6267]], "relaxed_in": "r²SCAN+U (U = 2.5 eV on Fe)", "starting_structure": "a guess, made by putting other elements into another crystal's structure, and relaxing or resizing it with learned potentials"}, "ground_state": {"method": "r²SCAN+U", "program": "dft", "energy_above_hull_meV_per_atom": 9, "magnetic_order": "antiferromagnetic"}, "notes_on_the_results": {"notes": ["Every transition is moved up by 1.14 eV, which makes the least direct gap 1.78 eV, as in HSE06. That is also its band gap.", "The transition across r²SCAN+U's least direct gap is weak: its Kane energy 2|p|²/m is 0.04 eV, as a mean over polarisations. The first transition at that point whose mean Kane energy is 1 eV or more lies 2.77 eV higher.", "Some polarisation reaches 1 per μm at 1.78 eV, and at 2.45 eV all of them do, a spread of 0.66 eV. The first polarisation lies at 12° from a and the last at 26° from b, 87° apart.", "Up to 9 eV, the mean ε₂, smoothed by 0.1 eV, has peaks of 2.0 at 2.6 eV, 4.7 at 4.5 eV, 5.1 at 5.2 eV and 2.8 at 7.3 eV.", "Light of 589 nm lies above the direct gap, so the index there is the real part of a complex one, which we haven't tested and which can change fast with the wavelength. The mean index rises by 0.3059 from 656 to 486 nm, for an Abbe number of 5.3, which doesn't count, since the crystal absorbs at or near those wavelengths.", "Sunlight (AM1.5G) offers 20.2 mA/cm² above the band gap of 1.78 eV, of which a film 500 nm thick on a mirror, with no reflection at its front, absorbs 19.1. With only the radiative loss of a perfect absorber with that gap, a film's efficiency would be 26.0%. That is as uncertain as the absorption near the edge.", "The shift exceeds the gap that it corrects, so the strength of the absorption near the edge is uncertain. Where that absorption is strong, the index is uncertain too, even at long wavelengths. In a magnet one shift for all transitions is crude, and those within an ion's own shell, which colour many such crystals, are missing.", "The remaining notes are on the crystal's structure and ground state.", "The crystal's relaxation began in space group R-3m with 20 atoms in the primitive cell, and didn't keep that symmetry.", "In rougher runs, whose k-points may differ, another magnetic order lies only 1.7 meV per Fe above the one that is given, and has a gap in r²SCAN+U that is about 0.4 eV wider."]}, "run_times": {"this_property": ["HSE06 single point with band energies (40 atoms, 12 k-points, bands at 7 k-points, spin-polarised): 61 s on 32 vCPUs (Intel Xeon).", "r²SCAN+U single point with independent-particle optics (40 atoms, 90 k-points, 372 bands, k·p interpolation between the k-points, spin-polarised): 5.8 min on 16 vCPUs (AMD EPYC).", "r²SCAN+U single point with independent-particle optics (40 atoms, 90 k-points, 1 k-point for the optics, 131 empty bands, spin-polarised): 3.8 min on 16 vCPUs (AMD EPYC).", "Together these used 3.1 vCPU-hours."]}}